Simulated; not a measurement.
{"formula": "AgAuF4", "space_group": "I4/mcm", "property": "quasiparticle band gap", "method": {"name": "G₀W₀ from r²SCAN with the DFT code's correction for the incomplete basis, without phonons or spin–orbit coupling, but for the values that name the coupling", "program": "The DFT code, with the basis correction from", "known_error": "In our tests on 29 compounds of Ag, G₀W₀ from r²SCAN with the basis correction and the self-energy's diagonal alone missed 16 measured band gaps by 0.2 eV on average (by 7% in the median) and by 0.4 at worst, and was too wide in 4 and too narrow in 12. It lay from 0.27 eV below to 0.70 eV above the 13 measured optical gaps, which excitons can lower, and differed from them by 9% in the median. Spin–orbit coupling was included in those tests."}, "notes": ["For the gap with spin–orbit coupling, each band edge is moved as the coupling moves it in r²SCAN.", "Excitons absorb light below this gap: in our calculations on halides by 0.1 eV in a network with a narrow gap, as in PbI₂, and by 0.5 to 2.3 eV where the gap is wide or the complexes are separate, as in NaCl, LiF and Cs₂TiBr₆.", "Coordinates of k are in the reciprocal axes of the conventional cell."], "structure": {"cell": {"a": 5.731, "c": 10.746}, "sites": [["Ag", "4a", 0, 0, 0.25], ["Au", "4d", 0, 0.5, 0], ["F", "16l", 0.1709, 0.6709, 0.1277]], "relaxed_in": "r²SCAN", "starting_structure": "a measured one from the Crystallography Open Database"}, "values": {"band_gap_eV": 3.16, "gap_type": "indirect, but nearly direct", "valence_top_at": "zone-boundary point k = (0.5, 0.5, 0)", "conduction_bottom_at": "Γ", "least_direct_gap_eV": 3.22, "least_direct_gap_at": "Γ", "numerical_error_eV": 0.25, "quasiparticle_weight_at_valence_top": 0.63, "quasiparticle_weight_at_conduction_bottom": 0.7, "gap_between_the_same_states_in_r²SCAN_eV": 1.28, "gap_between_the_same_states_with_bare_exchange_eV": null, "band_gap_with_spin_orbit_eV": 3.11, "gap_type_with_spin_orbit": "direct, or nearly so", "valence_top_with_spin_orbit_at": "Γ", "least_direct_gap_with_spin_orbit_eV": 3.11}, "ground_state": {"method": "r²SCAN", "program": "dft", "energy_above_hull_meV_per_atom": 0, "band_gap_eV": 1.28, "band_gap_with_spin_orbit_eV": 1.25, "magnetic_order": "none"}, "notes_on_the_results": {"notes": ["Other k-points, in another valley or along a flat band, lie so near an edge in energy that whether the gap is direct is too close to tell. Taken at face value, the valence band is 0.03 eV lower at a point near k = (0.33, 0.33, 1) than at the zone-boundary point k = (0.5, 0.5, 0), and the conduction band is 0.03 eV higher at a point near k = (0.17, 0.17, 0) than at Γ.", "On 75 k-points, with the screening and the empty bands cut off at 100 eV, G₀W₀'s gap is an unconverged 3.18 eV between the final edge states. Extrapolating the mesh, from 32 and 75 points, changes that by 0.00 eV. The DFT code's own correction for the incomplete basis, taken from two further runs on that finer mesh, one without it and one with it and with the program's own choice of bands and screening cutoff, changes it by −0.02 eV. An edge lies between the mesh's points, where the correction is interpolated. The numerical error is about ±0.25 eV, mostly from the basis. The basis's share of that error isn't measured for this crystal, but is taken as 40% of the correction, and at least 0.25 eV.", "An edge lies at a k-point that only the coarser mesh has, so the gap with bare exchange isn't given.", "G₀W₀ more than doubles r²SCAN's gap, so it depends more than usual on that start. In our tests on 14 such crystals (with an extrapolated basis), a start from HSE06 gave 0.1 to 1.3 eV more, with a median of 0.45.", "The compact d levels of Ag and Au converge very slowly with the basis in GW, so where they form a band edge, the gap rests on the DFT code's correction for that basis, and may be off by a few tenths of an eV. Its accuracy isn't established for Au, where the error may be larger.", "As is usual, this G₀W₀ takes only the self-energy's diagonal, and linearises the quasiparticle equation. The weights Z are from the runs without the basis correction.", "The DFT code gives the quasiparticle levels and their correction for the basis, and our own scripts extrapolate them in k-points and interpolate them onto a denser mesh of k-points."]}, "run_times": {"this_property": ["G₀W₀@r²SCAN quasiparticle energies with their ground state (12 atoms, 32 k-points, 467 bands, 100 eV screening cutoff): 19 s on 4 vCPUs (AMD EPYC).", "G₀W₀@r²SCAN quasiparticle energies with their ground state (12 atoms, 75 k-points, 467 bands, 100 eV screening cutoff): 15 s on 16 vCPUs (AMD EPYC).", "r²SCAN single point with band energies (12 atoms, 75 k-points, bands at 15 k-points): 8 s on 4 vCPUs (AMD EPYC).", "G₀W₀@r²SCAN quasiparticle energies without the basis correction, with their ground state (12 atoms, 75 k-points, 467 bands, 100 eV screening cutoff): 2.9 min on 4 vCPUs (Intel Xeon).", "G₀W₀@r²SCAN quasiparticle energies with the basis correction, with their ground state (12 atoms, 75 k-points, 313 bands, 100 eV screening cutoff): 3.0 min on 4 vCPUs (Intel Xeon).", "r²SCAN+SOC single point with band energies (12 atoms, 75 k-points, with a search for the band edges over many further k-points): 12 s on 16 vCPUs (AMD EPYC).", "Together these used 32 vCPU-minutes."]}}